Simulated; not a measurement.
{"formula": "LaCo2Zn2", "space_group": "C2/m", "property": "relaxed structure and formation energy", "method": {"name": "r²SCAN", "program": "dft", "known_error": "On magnetic metals in our tests, it missed measured formation enthalpies by 0.08 eV per atom and volumes by 2% on average. Its competing phases and elements may have used any of our builds. Put on one zero, their energies agreed within 0.13 meV per atom in nine of ten, but about one magnetic run in fifty ended in another state."}, "notes": ["A learned potential took the relaxation's first steps, and DFT finished it. No distortion of lower symmetry was looked for, except any that an order of spins or orbitals brings, so the crystal may be unstable against one.", "The hull is built from a list of measured and predicted phases of these elements, in the same method. Most of those were relaxed by a learned potential and then loosely by DFT, which in a few left the potential's cell as it was.", "In our tests the cohesive energies of 22 transition metals missed by 0.4 eV per atom on average, and a compound carries its elements' errors in proportion.", "The states at the Fermi level are averaged over about 0.1 eV.", "The formation energy is relative to double hcp La, ferromagnetic fcc Co (lower in r²SCAN than its usual form) and hcp Zn.", "Our list of phases has no other structure of this formula, so none was compared.", "r²SCAN puts the magnetic metals Cr, Fe and Co too low in energy beside many of their compounds, so one that has been made can seem unstable, most of all where that element is among its competing phases. In our tests, the formation energies of CoSb, Co₂P, Zr₂Co, HfCo₂, FeGe, FeSi and Cr₃Si lay about 0.1 to 0.2 eV per atom above measured ones, but those of Pt's alloys with Cr or Fe (CrPt₃, FePt, FePt₃ and Fe₃Pt) lay about as far below.", "r²SCAN can give a metal moments that are too large, or that the real one lacks, and can choose the wrong order."], "structure": {"cell": {"a": 10.088, "b": 3.981, "c": 4.737, "beta": 104.99}, "sites": [["La", "2a", 0, 0, 0], ["Co", "4i", 0.261, 0, 0.8951], ["Zn", "4i", 0.3292, 0, 0.4316]], "relaxed_in": "r²SCAN", "before_relaxation": {"source": "a calculated one from the Alexandria database", "space_group": "C2/m", "cell": {"a": 9.894, "b": 4.031, "c": 4.731, "beta": 105.1}, "sites": [["La", "2a", 0, 0, 0], ["Co", "4i", 0.259, 0, 0.8892], ["Zn", "4i", 0.3377, 0, 0.4318]]}}, "values": {"formation_energy_eV_per_atom": -0.083, "energy_above_hull_meV_per_atom": 157, "cohesive_energy_eV_per_atom": 3.35, "band_gap_eV": 0.0, "states_at_fermi_level_per_eV_per_atom": 0.51, "unenhanced_sommerfeld_coefficient_mJ_per_K2_per_mol_of_atoms": 1.2, "density_g_per_cm3": 7.0, "volume_Å3_per_atom": 18.38, "magnetic_order": "antiferromagnetic", "kind_of_order_is_decided_in_this_method": true, "net_moment_μB_per_formula_unit": 0.0, "dimensions_of_bonding": 3, "is_polar": false, "nearest_neighbours_Å": {"Co–Co": 2.26, "Co–Zn": 2.46, "La–Co": 2.8}, "neighbours": {"La": "6 Co (2 at 2.80 and 4 at 3.07 Å), 10 Zn (2 at 3.42, 4 at 3.43 and 4 at 3.60 Å) and 2 La at 3.98 Å", "Co": "2 Co at 2.26 Å, 4 Zn (2 at 2.46 and 2 at 2.54 Å) and 3 La (1 at 2.80 and 2 at 3.07 Å)", "Zn": "4 Co (2 at 2.46 and 2 at 2.54 Å), 2 Zn at 2.73 Å and 5 La (1 at 3.42, 2 at 3.43 and 2 at 3.60 Å) [1 more Zn at 3.34 Å]"}, "lowest_mixture_of_other_formulas": [{"formula": "LaZn2", "space_group": "Imma", "share_of_atoms": 0.6, "formation_energy_eV_per_atom": -0.4, "structure_is_from": "the Materials Project"}, {"formula": "Co", "share_of_atoms": 0.4}], "energy_above_that_mixture_meV_per_atom": 157}, "run_times": {"relaxation_and_ground_state": ["The learned potential PET-OMat, first guess at the structure, which DFT may not use (5 atoms): 11 s on 4 vCPUs (Intel Xeon).", "r²SCAN single point, 8 runs (5 atoms): from 8 s (360 k-points, light settings) to 31 s (360 k-points, spin-polarised, light settings) on 4 vCPUs, summing to 2.1 min.", "r²SCAN single point, 14 runs (spin-polarised): from 8 s (10 atoms, 180 k-points, light settings) to 31 s (10 atoms, 560 k-points) on 16 vCPUs, summing to 3.2 min.", "r²SCAN relaxation, 3 runs (spin-polarised): from 20 s (5 atoms, 480 k-points, 6 steps) to 35 s (10 atoms, 216 k-points, 8 steps) on 16 vCPUs (AMD EPYC), summing to 88 s.", "r²SCAN single point with band energies (10 atoms, 512 k-points, bands at 347 k-points, spin-polarised): 34 s on 16 vCPUs (AMD EPYC).", "Together these used 93 vCPU-minutes."]}}